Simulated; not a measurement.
{"formula": "Ag6SeSF2", "space_group": "P1", "property": "spin–orbit splittings at the band edges", "method": {"name": "r²SCAN with spin–orbit coupling", "program": "dft", "known_error": "In our tests on 11 semiconductors with no atom heavier than tellurium, r²SCAN's split-off energies were typically 5% under the measured ones (in Carrier and Wei, arXiv:cond-mat/0403409), while its gaps are usually too narrow, and its spin splittings have had only one test against measurement (Sakano et al., arXiv:1205.3005)."}, "notes": ["The bands, and so the gap, were made self-consistent with spin–orbit coupling, with no atom moved.", "Coordinates of k are in the reciprocal axes of the conventional cell.", "The remaining notes are on the crystal's structure and ground state.", "r²SCAN puts Cu's and Ag's filled d levels too high, so such a compound's gap is typically 0.6 to 1.1 eV too narrow, and can close."], "caution": "Some of these results are doubtful; see the notes after them.", "structure": {"cell": {"a": 6.123, "b": 6.396, "c": 6.385, "alpha": 61.15, "beta": 64.39, "gamma": 62.47}, "sites": [["Ag", "1a", 0, 0, 0], ["Ag", "1a", 0.0258, 0.6277, 0.8346], ["Ag", "1a", 0.0957, 0.4034, 0.5078], ["Ag", "1a", 0.3201, 0.8047, 0.3064], ["Ag", "1a", 0.5473, 0.837, 0.6215], ["Ag", "1a", 0.6477, 0.2969, 0.3427], ["Se", "1a", 0.3668, 0.1815, 0.8189], ["S", "1a", 0.7907, 0.6831, 0.2613], ["F", "1a", 0.6752, 0.4451, 0.9342], ["F", "1a", 1.0003, 0.0489, 0.5359]], "relaxed_in": "r²SCAN", "starting_structure": "a calculated one from the Alexandria database"}, "values": {"r²SCAN_gap_without_the_coupling_eV": 0.73, "r²SCAN_gap_with_the_coupling_eV": 0.71, "valence_top_at": "near k = (0.49, −0.21, 0.28)", "conduction_bottom_at": "Γ", "valence_spin_splitting_meV": 32, "conduction_spin_splitting_meV": 0, "conduction_spin_splitting_coefficient_α_eV_Å": 0.17}, "ground_state": {"method": "r²SCAN", "program": "dft", "energy_above_hull_meV_per_atom": 17, "magnetic_order": "none"}, "notes_on_the_results": {"notes": ["r²SCAN's gap with the coupling, 0.71 eV, is well under HSE06's with spin–orbit coupling, 1.27, which can make the spin splittings many times too large.", "Without the coupling, neither edge is a threefold level that lies clear of the other bands, so no split-off energy is given.", "Spins at the valence edge: the band's two branches lie 32 meV apart, with their spins roughly along [2 −3 1]. The edge is a valley away from the k-points at which time reversal makes them meet, so it has no linear coefficient. Of such points the band comes nearest to the edge at the zone-boundary point k = (0.5, 0.5, 0), 46 meV lower, near which its branches part by 2αk, with α of 0.12 eV Å along [3 2 2], 0.06 along [2 −3 1], and next to nothing at right angles to both.", "Spins at the conduction edge: the band's two branches lie within 1 meV of each other. Near Γ they part by 2αk, with a linear coefficient α of 0.17 eV Å along [1 2 −3], 0.12 roughly along [2 −2 −1], and next to nothing at right angles to both. The spins circle round the point at right angles to k, in Rashba's pattern. Their component along any one axis makes up at most 66% of their squared length, with each direction of k weighted by its splitting squared. Rashba's pattern makes up 95% of the spins' squared length, with the same weights."]}, "run_times": {"this_property": ["r²SCAN+SOC single point with band energies (10 atoms, 100 k-points, with a search for the band edges over many further k-points): 72 s on 16 vCPUs (AMD EPYC)."]}}